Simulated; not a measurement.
{"formula": "CuRh2O4", "space_group": "I4_1/amd", "property": "relaxed structure and formation energy", "method": {"name": "r²SCAN", "program": "dft", "known_error": "On oxides and halides in our tests, it missed measured formation enthalpies by 0.07 eV per atom and volumes by 1% on average. Its competing phases and elements may have used any of our builds. Put on one zero, their energies agreed within 0.13 meV per atom in nine of ten, but about one magnetic run in fifty ended in another state."}, "notes": ["The hull is built from a list of measured and predicted phases of these elements, in the same method. Most of those were relaxed by a learned potential and then loosely by DFT, which in a few left the potential's cell as it was.", "In our tests the cohesive energies of 22 transition metals missed by 0.4 eV per atom on average, and a compound carries its elements' errors in proportion.", "The states at the Fermi level are averaged over about 0.1 eV.", "The formation energy is relative to fcc Cu, fcc Rh and O₂ molecules.", "A real form can lie above another if it is made at high pressure or temperature. DFT can also misrank two forms, as r²SCAN puts rutile above anatase, and hcp Co above bcc.", "r²SCAN binds monovalent Cu in oxides too weakly against divalent Cu and the metal, by about 0.1 eV for each Cu atom in our test against measurement. So it makes Cu₂O unstable against CuO and Cu, though the real one is stable.", "Without a U, r²SCAN can turn an insulating oxide or halide with moments into a metal.", "r²SCAN can give a metal moments that are too large, or that the real one lacks, and can choose the wrong order."], "values": {"formation_energy_eV_per_atom": -0.853, "energy_above_hull_meV_per_atom": 19, "cohesive_energy_eV_per_atom": 4.59, "band_gap_eV": 0.0, "states_at_fermi_level_per_eV_per_atom": 0.33, "unenhanced_sommerfeld_coefficient_mJ_per_K2_per_mol_of_atoms": 0.78, "density_g_per_cm3": 7.27, "volume_Å3_per_atom": 10.88, "magnetic_order": "ferromagnetic", "kind_of_order_is_decided_in_this_method": true, "net_moment_μB_per_formula_unit": 1.0, "dimensions_of_bonding": 3, "is_polar": false, "nearest_neighbours_Å": {"Cu–O": 2.0, "Rh–O": 2.04}, "neighbours": {"Cu": "4 O at 2.00 Å [CuO₄ tetrahedron, angles 104 to 121°]", "Rh": "6 O at 2.04 Å [RhO₆ octahedron, angles 82 to 98°]", "O": "1 Cu at 2.00 Å and 3 Rh at 2.04 Å"}, "shortest_distances_of_other_pairs_Å": {"Rh–Rh": 2.96, "Cu–Rh": 3.39, "Cu–Cu": 3.68}, "lowest_mixture_of_other_formulas": [{"formula": "CuRhO2", "space_group": "R-3m", "share_of_atoms": 0.571, "formation_energy_eV_per_atom": -0.801, "structure_is_from": "the Materials Project"}, {"formula": "RhO2", "space_group": "P4_2/mnm", "share_of_atoms": 0.429, "formation_energy_eV_per_atom": -0.956, "structure_is_from": "the Materials Project"}], "energy_above_that_mixture_meV_per_atom": 15}, "measured": ["Measured at 295 K: a = 6.176 Å and c = 7.901 Å (Dollase and O'Neill, Acta Crystallographica C, 1997; COD 2006191). The relaxed volume is 1.1% larger. In the measured cell, the relaxed fractional coordinates put every atom within 0.05 Å of its measured place.", "The measured magnetic order of its Cu atoms is antiferromagnetic, helical, k = (0, 0, 0.79), at 4 K, by neutron diffraction, on a powder (Ge et al., arXiv:1706.05881, 2017).", "The measured ordered moment of its Cu atoms is 0.56 μB, reduced by quantum fluctuations, at 4 K, by neutron diffraction, on a powder (Ge et al., arXiv:1706.05881, 2017).", "The measured Néel temperature of its Cu atoms is 23.5 K, by heat capacity, on a polycrystal (Ge et al., arXiv:1706.05881, 2017).", "The measured direction of the moments of its Cu atoms is in the basal plane, turning in a helix along c, at 4 K, by neutron diffraction, on a powder (Ge et al., arXiv:1706.05881, 2017).", "A real order can be non-collinear, or repeat over a longer distance than any of the few arrangements that are calculated.", "An ordered moment that is measured by neutrons includes the orbital part, and in an antiferromagnet is lowered by zero-point fluctuations of the spins, while a calculated one is the spin within a sphere.", "Measured: volume 10.76 Å³/atom (295 K, diffraction)."], "structure": {"origin_choice": 2, "cell": {"a": 6.155, "c": 8.045}, "sites": [["Cu", "4a", 0, 0.75, 0.125], ["Rh", "8d", 0, 0, 0.5], ["O", "16h", 0, 0.0326, 0.2473]], "relaxed_in": "r²SCAN", "before_relaxation": {"source": "a measured one from the Crystallography Open Database", "space_group": "I4_1/amd", "origin_choice": 2, "cell": {"a": 6.176, "c": 7.901}, "sites": [["Cu", "4a", 0, 0.75, 0.125], ["Rh", "8d", 0, 0, 0.5], ["O", "16h", 0, 0.0307, 0.2413]]}}, "notes_on_the_results": {"notes": ["DFT reaches this structure both by itself and after a learned potential has taken the relaxation's first steps. No distortion of lower symmetry was looked for, except any that an order of spins or orbitals brings, so the crystal may be unstable against one.", "Through its 4 O, Cu shares corners with 12 Rh. Through its 6 O, Rh shares edges with 6 Rh, and corners with 6 Cu.", "The crystal lies 19 meV per atom above another structure of this formula, one built by analogy with a form of NaRh₂O₄, in space group Pnma. That structure has a formation energy of −0.871 eV per atom and 10.6 Å³ per atom, and is listed with 28 atoms in its primitive cell. On its own mesh of k-points, that structure's gap is 0.3 eV in r²SCAN (a full calculation may find another magnetic order, and a gap that differs by about 1 eV)."]}, "run_times": {"relaxation_and_ground_state": ["r²SCAN single point, 11 runs (14 atoms): from 6 s (75 k-points, spin-polarised) to 20 s (192 k-points, spin-polarised, light settings) on 4 vCPUs (AMD EPYC), summing to 1.9 min.", "r²SCAN single point, 15 runs (spin-polarised): from 9 s (14 atoms, 600 k-points) to 80 s (56 atoms, 144 k-points) on 16 vCPUs (AMD EPYC), summing to 5.2 min.", "r²SCAN relaxation, 5 runs (spin-polarised): from 6 s (14 atoms, 5×5×5 k-mesh, 5 steps) to 2.4 min (56 atoms, 144 k-points, 5 steps) on 16 vCPUs, summing to 4.1 min.", "r²SCAN single point with band energies, 3 runs (14 atoms, 576 k-points, spin-polarised): from 11 s (bands at 25 k-points) to 15 s (bands at 145 k-points) on 16 vCPUs (AMD EPYC), summing to 38 s.", "Together these used 2.8 vCPU-hours."]}}